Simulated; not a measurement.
{"material": "amorphous SiO₂/largely crystalline HfO₂ with an oxide layer of 75% Mo and 25% Ti", "family": "dipole layers between amorphous silica and largely crystalline hafnia", "design": {"dopant": "Mo", "codopant": "Ti", "share": 25}, "added_cations_1e14_per_cm2": {"Mo": 5.44, "Ti": 1.81}, "method": "Learned potentials made this structure. NEP89 quenched the two films, and PET-MAD relaxed them, and then, with every mass set to 25 u, melted the middle of the stack at 5000 K, held it at 3200 K for 4.5 ps, cooled it to 1400 K in 9 ps and then to 100 K, and relaxed it. r²SCAN at 500 eV (PAW, Γ point, dipole correction) then relaxed it for up to 12 steps, towards 0.12 eV/Å. Atoms tagged 0 stayed where the potentials put them, and those tagged 2 moved as one body. The undoped stacks' and crystalline oxides' values were calculated beforehand in the DFT code, with the same PAW files. A threshold shift is the vacuum step of a blank, which is the same stack with a layer of HfO₂, less this stack's.", "check_against_measurements": "This method missed its check: for six elements, differences between mean shifts were 0.32 V off, where 0.25 was allowed and predicting no change gives 0.44. That supports a large change's direction, and not its size. The other quantities are unchecked. No measured shift was compared for Mo. Measured with Ti alone, in other stacks: about +0.25 V for 1 nm of its oxide (Maeng et al., Applied Physics Letters 96, 082905, 2010).", "limits": "There is no silicon channel, gate metal or fixed charge, and the layer was put at the interface by hand. The potentials have no explicit long-range electrostatics. PET-MAD's energies favour large dipoles more than r²SCAN's do, so it probably exaggerates differences between layers. The slab's free faces can set its gap. The melt's height is fixed by an assumed volume for each oxide, which the added thickness mostly repeats.", "note": "This is one small glass. Its step scatters from glass to glass by 0.6 to 1.2 V, depending on the layer, so only the mean of many is a prediction. A state's shares are as the DFT code divides it among the atoms, and another division would give other shares.", "zero_of_the_shifts": "The blank only adds HfO₂ to HfO₂, which should shift nothing, yet its vacuum step lies 0.26 ± 0.05 V from that of the stack with no layer, for an unknown cause. So the zero of these shifts is unsure by about that much, and those from the blank were mostly more negative than the measured ones.", "threshold_shift_of_all_cells_V": {"mean": -0.298, "standard_error": 0.073, "cells": 119, "mean_from_the_stack_with_no_layer": -0.015}, "r2SCAN": {"vacuum_step_hafnia_less_silica_eV": -1.05, "slab_gap_eV": 1.873, "highest_filled_state_shares": {"O": 0.94, "Si": 0.0, "Hf": 0.05, "Mo": 0.0, "Ti": 0.0}, "lowest_empty_state_shares": {"O": 0.36, "Si": 0.0, "Hf": 0.04, "Mo": 0.59, "Ti": 0.01}, "threshold_shift_V": 0.074, "largest_force_left_eV_per_angstrom": 0.199, "dopants": {"Mo": {"effective_coordination_number": 4.32, "oxygen_bond_angstrom": 1.801, "share_of_its_oxygens_on_Si": 0.12, "share_of_its_oxygens_on_Hf": 0.54}, "Ti": {"effective_coordination_number": 4.11, "oxygen_bond_angstrom": 1.855, "share_of_its_oxygens_on_Si": 0.44, "share_of_its_oxygens_on_Hf": 0.22}}, "Si_O_Si_bridges": 42, "oxygens_on_one_Si": 12, "O_O_bonds": 0}, "structure_from_the_learned_potentials": {"cell_angstrom": [10.5, 10.5, 31.0], "elements": "O O O O O O Si O Si Si Si O O O O O Si Si Si O O O O O O Si Si Si O O O Si O O O O Si O O O O Si O O O O Si Si O O Si Si O O Si O O O O O Si Si Si Si O O O Si O O O Si O O Hf O O Hf O Hf O O O Hf O Hf O O O O Hf O Hf Hf Hf Hf O O O O O O Hf O O O Hf O Hf O O O O Hf O O Hf Hf O O O Hf O O Hf O Hf O O O Hf Hf O O O Hf Hf O O O O Hf O O O O O Mo O O Ti O O O O O O O O O O Mo O O Ti O Mo O Mo O O Mo O Mo", "tags": "101110011011010001010010011000100001011110010000100011110011111001010101211122122221221112212111211211222111121122221212211221122111221221112221111111111111111111111111111111", "positions_angstrom": [[7.809, 2.527, 10.211], [5.072, 6.774, 6.762], [3.293, 5.395, 11.281], [9.23, 3.37, 12.166], [0.189, 8.143, 12.249], [7.881, 7.636, 6.425], [1.552, 8.604, 6.767], [4.171, 7.487, 9.899], [3.13, 6.221, 9.829], [4.148, 9.952, 6.6], [7.332, 9.958, 11.38], [0.285, 6.851, 15.885], [2.979, 3.093, 6.669], [2.192, 3.011, 11.438], [3.766, 5.393, 8.492], [9.77, 1.144, 8.857], [4.413, 2.364, 6.901], [2.077, 0.945, 13.754], [8.202, 1.289, 9.26], [0.729, 5.058, 12.325], [1.189, 4.68, 8.251], [5.832, 3.13, 6.593], [1.228, 0.058, 12.703], [2.469, 7.542, 7.632], [9.342, 5.638, 5.704], [9.219, 7.794, 12.84], [3.574, 2.112, 11.616], [9.357, 4.074, 6.15], [6.7, 7.83, 8.616], [0.802, 9.751, 7.631], [1.516, 6.497, 9.866], [0.252, 5.694, 9.112], [4.373, 0.968, 6.052], [9.897, 6.681, 8.112], [2.63, 5.498, 6.169], [6.233, 6.212, 10.691], [3.447, 0.871, 9.054], [7.414, 0.956, 12.155], [0.833, 9.801, 10.234], [4.716, 3.192, 11.36], [8.919, 6.204, 12.461], [7.42, 2.819, 6.873], [1.883, 1.278, 8.871], [2.697, 4.439, 13.736], [0.444, 3.66, 6.062], [4.423, 2.023, 8.489], [1.805, 4.212, 6.794], [0.62, 0.262, 8.87], [6.033, 8.992, 10.961], [3.784, 10.035, 8.192], [9.432, 7.019, 6.571], [6.34, 7.835, 7.039], [3.472, 1.474, 13.098], [9.759, 5.069, 10.197], [5.825, 7.654, 10.022], [10.154, 4.274, 15.342], [8.34, 2.939, 5.464], [7.462, 1.465, 7.806], [3.571, 6.703, 19.833], [3.694, 0.813, 10.644], [2.204, 4.451, 12.19], [9.698, 4.9, 11.82], [9.244, 4.495, 16.69], [3.541, 6.37, 7.217], [8.438, 3.956, 7.548], [7.845, 10.36, 9.897], [2.795, 9.296, 5.895], [7.798, 2.567, 11.854], [5.598, 9.187, 6.475], [8.245, 8.876, 12.134], [0.24, 7.899, 6.028], [1.218, 9.274, 11.73], [7.776, 3.086, 23.517], [6.858, 3.686, 12.558], [2.355, 6.524, 21.42], [3.232, 8.014, 14.955], [7.775, 10.087, 23.518], [3.937, 1.332, 24.015], [7.753, 0.545, 17.5], [1.272, 6.581, 25.11], [7.819, 1.334, 25.475], [10.304, 6.583, 23.716], [10.303, 3.083, 23.718], [10.061, 4.779, 20.01], [2.566, 4.832, 25.486], [1.272, 3.081, 25.11], [8.589, 3.12, 19.797], [3.666, 8.315, 21.852], [9.027, 1.38, 21.832], [7.819, 4.834, 25.473], [6.526, 3.081, 25.104], [6.323, 8.376, 21.751], [9.189, 4.832, 24.002], [3.225, 9.466, 16.536], [7.397, 3.275, 21.483], [7.422, 10.063, 21.388], [0.126, 1.332, 25.53], [1.067, 1.133, 21.841], [8.955, 10.254, 19.992], [5.38, 1.331, 25.536], [1.72, 8.288, 17.282], [6.188, 2.324, 18.923], [1.272, 10.081, 25.11], [0.125, 4.833, 25.532], [2.526, 6.585, 23.528], [8.954, 4.698, 21.831], [10.065, 8.353, 20.034], [9.578, 8.296, 17.826], [5.02, 8.317, 20.06], [10.302, 10.081, 23.719], [9.051, 8.063, 14.426], [3.646, 1.297, 21.908], [5.05, 10.082, 23.723], [6.526, 6.58, 25.104], [2.567, 1.335, 25.487], [5.379, 8.33, 25.535], [5.475, 4.928, 11.967], [9.189, 1.332, 24.003], [10.139, 4.608, 18.011], [2.524, 3.086, 23.527], [7.777, 6.586, 23.517], [7.405, 6.616, 21.287], [2.665, 5.622, 17.166], [2.567, 8.334, 25.484], [3.938, 8.331, 24.013], [8.888, 8.416, 21.745], [2.365, 9.948, 21.433], [5.379, 4.831, 25.535], [7.818, 8.333, 25.472], [1.077, 6.738, 19.388], [4.838, 1.26, 20.138], [2.467, 3.185, 21.382], [0.125, 8.33, 25.532], [5.05, 3.082, 23.723], [7.233, 0.258, 14.764], [6.526, 10.08, 25.105], [9.19, 8.332, 24.002], [1.108, 8.247, 21.43], [2.19, 0.33, 17.718], [0.856, 10.209, 19.915], [5.051, 6.581, 23.721], [3.937, 4.831, 24.014], [2.524, 10.088, 23.528], [6.376, 4.871, 21.405], [6.392, 1.45, 21.52], [8.117, 3.345, 16.86], [1.12, 2.253, 14.024], [0.823, 1.259, 17.091], [10.084, 1.5, 18.384], [1.614, 2.832, 16.524], [7.808, 2.246, 18.267], [8.396, 5.91, 16.505], [1.152, 4.908, 21.247], [3.633, 10.088, 19.917], [4.102, 8.133, 17.929], [6.412, 7.033, 19.641], [4.884, 6.504, 13.169], [10.419, 0.447, 15.922], [3.543, 4.823, 21.932], [0.635, 2.822, 20.174], [5.031, 10.348, 16.549], [9.274, 7.499, 16.256], [9.07, 6.552, 20.013], [7.312, 8.441, 16.334], [1.344, 3.743, 14.952], [2.69, 8.519, 12.041], [10.337, 1.18, 20.489], [3.518, 2.735, 19.82], [2.545, 6.969, 18.186], [6.13, 10.043, 19.8], [5.068, 9.302, 13.502], [3.959, 8.056, 13.353], [2.466, 0.172, 15.091], [6.817, 10.127, 16.263]]}, "structure_after_r2SCAN": {"cell_angstrom": [10.5, 10.5, 31.0], "elements": "O O O O O O Si O Si Si Si O O O O O Si Si Si O O O O O O Si Si Si O O O Si O O O O Si O O O O Si O O O O Si Si O O Si Si O O Si O O O O O Si Si Si Si O O O Si O O O Si O O Hf O O Hf O Hf O O O Hf O Hf O O O O Hf O Hf Hf Hf Hf O O O O O O Hf O O O Hf O Hf O O O O Hf O O Hf Hf O O O Hf O O Hf O Hf O O O Hf Hf O O O Hf Hf O O O O Hf O O O O O Mo O O Ti O O O O O O O O O O Mo O O Ti O Mo O Mo O O Mo O Mo", "tags": "101110011011010001010010011000100001011110010000100011110011111001010101211122122221221112212111211211222111121122221212211221122111221221112221111111111111111111111111111111", "positions_angstrom": [[7.801, 2.51, 10.224], [5.072, 6.774, 6.762], [3.304, 5.304, 11.293], [9.268, 3.334, 12.147], [0.272, 8.189, 12.272], [7.881, 7.636, 6.425], [1.552, 8.604, 6.767], [4.214, 7.416, 9.955], [3.138, 6.17, 9.866], [4.148, 9.952, 6.6], [7.389, 9.916, 11.396], [0.249, 6.23, 15.621], [2.979, 3.093, 6.669], [2.274, 2.912, 11.606], [3.766, 5.393, 8.492], [9.77, 1.144, 8.857], [4.413, 2.364, 6.901], [2.368, 0.81, 13.806], [8.202, 1.289, 9.26], [0.777, 5.018, 12.233], [1.189, 4.68, 8.251], [5.832, 3.13, 6.593], [1.387, 0.127, 12.688], [2.469, 7.542, 7.632], [9.342, 5.638, 5.704], [9.314, 7.761, 12.817], [3.673, 2.038, 11.644], [9.357, 4.074, 6.15], [6.7, 7.83, 8.616], [0.802, 9.751, 7.631], [1.529, 6.482, 9.865], [0.252, 5.694, 9.112], [4.373, 0.968, 6.052], [9.897, 6.681, 8.112], [2.63, 5.498, 6.169], [6.329, 6.121, 10.582], [3.447, 0.871, 9.054], [7.472, 0.914, 12.181], [0.832, 9.824, 10.244], [4.791, 3.11, 11.264], [8.997, 6.185, 12.416], [7.42, 2.819, 6.873], [1.883, 1.278, 8.871], [2.666, 4.464, 13.843], [0.444, 3.66, 6.062], [4.423, 2.023, 8.489], [1.805, 4.212, 6.794], [0.62, 0.262, 8.87], [6.107, 8.909, 10.989], [3.784, 10.035, 8.192], [9.432, 7.019, 6.571], [6.34, 7.835, 7.039], [3.744, 1.346, 13.1], [9.748, 5.038, 10.163], [5.87, 7.592, 10.028], [10.218, 3.726, 15.314], [8.34, 2.939, 5.464], [7.462, 1.465, 7.806], [3.444, 5.99, 19.529], [3.709, 0.762, 10.63], [2.234, 4.382, 12.297], [9.745, 4.858, 11.786], [9.113, 3.91, 16.509], [3.541, 6.37, 7.217], [8.438, 3.956, 7.548], [7.851, 10.356, 9.904], [2.795, 9.296, 5.895], [7.836, 2.525, 11.87], [5.598, 9.187, 6.475], [8.325, 8.852, 12.148], [0.24, 7.899, 6.028], [1.289, 9.327, 11.735], [7.69, 2.256, 23.367], [6.89, 3.634, 12.575], [2.418, 5.705, 21.255], [3.271, 7.636, 14.767], [7.69, 9.257, 23.367], [3.852, 0.502, 23.864], [7.802, 0.008, 17.464], [1.186, 5.751, 24.959], [7.734, 0.504, 25.324], [10.218, 5.753, 23.565], [10.217, 2.253, 23.567], [9.892, 3.927, 19.88], [2.481, 4.002, 25.335], [1.187, 2.251, 24.96], [8.299, 2.444, 19.603], [3.629, 7.487, 21.683], [8.917, 0.547, 21.655], [7.734, 4.004, 25.322], [6.441, 2.251, 24.954], [6.249, 7.587, 21.558], [9.104, 4.002, 23.852], [3.267, 8.994, 16.414], [7.258, 2.503, 21.38], [7.347, 9.276, 21.218], [0.04, 0.502, 25.38], [1.029, 0.3, 21.664], [8.903, 9.387, 19.855], [5.294, 0.501, 25.385], [1.745, 7.759, 16.972], [5.872, 1.618, 18.621], [1.187, 9.251, 24.96], [0.04, 4.003, 25.381], [2.44, 5.755, 23.378], [8.86, 3.879, 21.7], [10.026, 7.544, 19.881], [9.605, 7.657, 17.655], [4.971, 7.515, 19.84], [10.216, 9.251, 23.568], [9.181, 7.914, 14.424], [3.586, 0.463, 21.748], [4.965, 9.252, 23.572], [6.44, 5.75, 24.953], [2.481, 0.505, 25.336], [5.293, 7.5, 25.385], [5.546, 4.851, 11.857], [9.104, 0.502, 23.852], [9.911, 3.925, 17.899], [2.439, 2.256, 23.376], [7.691, 5.755, 23.367], [7.346, 5.846, 21.145], [2.46, 5.001, 16.703], [2.482, 7.504, 25.334], [3.853, 7.501, 23.862], [8.807, 7.596, 21.618], [2.295, 9.108, 21.274], [5.294, 4.001, 25.385], [7.733, 7.503, 25.321], [0.998, 6.21, 18.888], [4.702, 0.458, 19.951], [2.282, 2.357, 21.226], [0.039, 7.5, 25.382], [4.965, 2.251, 23.572], [7.28, -0.239, 14.738], [6.441, 9.25, 24.954], [9.104, 7.501, 23.851], [1.076, 7.354, 21.242], [2.288, -0.152, 17.584], [0.798, 9.351, 19.76], [4.965, 5.751, 23.57], [3.852, 4.001, 23.863], [2.439, 9.258, 23.378], [6.272, 4.117, 21.342], [6.291, 0.679, 21.29], [7.93, 2.803, 16.607], [1.627, 2.135, 14.367], [0.912, 0.89, 17.143], [10.098, 0.754, 18.41], [1.591, 2.53, 16.878], [7.513, 1.742, 18.058], [8.362, 5.363, 16.238], [1.128, 4.243, 20.838], [3.54, 9.267, 19.739], [4.074, 7.45, 17.681], [6.341, 6.191, 19.477], [5.012, 6.44, 13.001], [10.6, 0.34, 15.773], [3.447, 3.978, 21.771], [0.384, 2.069, 20.245], [5.111, 9.783, 16.558], [9.284, 6.952, 16.065], [9.028, 5.765, 19.881], [7.321, 7.874, 16.218], [1.539, 3.675, 15.294], [2.746, 8.531, 11.958], [10.246, 0.298, 20.337], [3.269, 1.863, 19.659], [2.466, 6.356, 17.837], [6.06, 9.263, 19.612], [5.101, 9.184, 13.511], [4.019, 7.946, 13.216], [2.746, -0.245, 14.938], [6.876, 9.575, 16.218]]}, "run_times": ["melt and quench of 2 cells with the learned potential PET-MAD, 64 runs (174 atoms): 2,381 to 6,620 s each on 4 vCPUs (AMD EPYC, Intel Xeon).", "r²SCAN relaxation, 127 runs (174 atoms): 99 to 1,526 s each on 16 vCPUs (AMD EPYC, Intel Xeon).", "HSE06 single point, 4 runs (174 atoms): 614 to 946 s each on 16 vCPUs (AMD EPYC, Intel Xeon)."]}